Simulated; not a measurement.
{"formula": "SiS2", "space_group": "P-3m1", "property": "Seebeck coefficient against doping and temperature", "of": {"carriers": "electrons"}, "method": {"name": "Boltzmann equation at a constant relaxation time, on HSE06's bands with spin–orbit coupling, as our own script fitted them to its levels and r²SCAN's", "program": "The DFT code and BoltzTraP2 26.3.1", "known_error": "In our only tests with gaps over 1 eV in r²SCAN, on three oxides and TiCoSb, whose gaps reach 2.2 eV, it fell short of all 14 measured coefficients, typically by a third."}, "notes": ["BoltzTraP2 interpolated the bands from 594 k-points that symmetry leaves distinct, and misses further points near the edges by about 2 meV.", "Each mass is that of one parabolic band with as many electrons and the same conductivity or Seebeck coefficient.", "While one sign of carrier conducts, the coefficient depends on how the relaxation time changes with energy, and not on its length. The second set of values has scattering in proportion to the density of states, which in doped crystals missed measurements by more, nearly always falling short, and sometimes had the wrong sign.", "The highest power factor is sought among the dopings of 10¹⁷ to 10²¹ per cm³ that give the coefficient the carriers' own sign, and leave the Fermi level within 0.5 eV of the gap.", "Doping only moves the Fermi level in the static crystal's bands, which is crude at 10²¹ per cm³. Phonon drag and polarons are left out, and whether the crystal can be so doped or so heated isn't calculated.", "The remaining notes are on the crystal's structure and ground state.", "The gap in r²SCAN+rVV10 is typically 20 to 30% too narrow, by our tests."], "caution": "Some of these results are doubtful; see the notes after them.", "values": {"net_doping_per_cm3": [1e+18, 1e+19, 1e+20, 1e+21], "seebeck_coefficient_microvolt_per_K": {"300 K": [-585, -387, -193, -48], "600 K": [-660, -462, -265, -88], "900 K": [-702, -503, -306, -118]}, "seebeck_coefficient_with_scattering_by_density_of_states_microvolt_per_K": {"300 K": [-557, -359, -169, -43], "600 K": [-635, -436, -242, -79], "900 K": [-681, -483, -286, -108]}, "seebeck_coefficient_by_axis_microvolt_per_K": {"a": {"300 K": [-585, -387, -194, -49], "600 K": [-660, -462, -266, -89], "900 K": [-702, -504, -307, -119]}, "c": {"300 K": [-583, -385, -189, -20], "600 K": [-638, -439, -240, -51], "900 K": [-668, -469, -271, -77]}}, "conductivity_over_relaxation_time_1e18_per_ohm_m_s": {"300 K": [0.074, 0.74, 7.3, 69], "600 K": [0.072, 0.72, 7.2, 68], "900 K": [0.07, 0.7, 7.0, 67]}, "conductivity_over_relaxation_time_by_axis_1e18_per_ohm_m_s": {"a": {"300 K": [0.11, 1.1, 11, 100], "600 K": [0.11, 1.1, 10, 100], "900 K": [0.1, 1.0, 10, 99]}, "c": {"300 K": [0.006, 0.06, 0.6, 3.9], "600 K": [0.0054, 0.054, 0.53, 3.6], "900 K": [0.0046, 0.046, 0.45, 3.3]}}, "fermi_level_above_the_conduction_band_bottom_eV": {"300 K": [-0.12, -0.06, 0.01, 0.18], "600 K": [-0.28, -0.16, -0.03, 0.18], "900 K": [-0.46, -0.28, -0.09, 0.16]}, "conductivity_mass_in_electron_masses": {"300 K": [0.38, 0.38, 0.38, 0.41], "600 K": [0.39, 0.39, 0.39, 0.41], "900 K": [0.4, 0.4, 0.4, 0.42]}, "seebeck_mass_in_electron_masses": {"300 K": [2.0, 2.0, 2.0, 1.6], "600 K": [1.8, 1.8, 1.8, 1.6], "900 K": [1.7, 1.7, 1.7, 1.5]}, "highest_power_factor_over_relaxation_time_1e10_W_per_m_K2_s": {"300 K": 29, "600 K": 66, "900 K": 100}, "doping_at_that_power_factor_per_cm3": {"300 K": 2e+20, "600 K": 4e+20, "900 K": 6e+20}, "seebeck_coefficient_at_that_power_factor_microvolt_per_K": {"300 K": -154, "600 K": -156, "900 K": -163}, "gap_of_these_bands_eV": 2.22}, "structure": {"cell": {"a": 3.281, "c": 5.894}, "sites": [["Si", "1a", 0, 0, 0], ["S", "2d", "1/3", "2/3", 0.2229]], "relaxed_in": "r²SCAN+rVV10", "starting_structure": "a calculated one from the Open Quantum Materials Database"}, "ground_state": {"method": "r²SCAN+rVV10", "program": "dft", "energy_above_hull_meV_per_atom": 98, "magnetic_order": "none"}, "notes_on_the_results": {"notes": ["The bands are r²SCAN's, corrected by a fit to HSE06's own levels at 72 k-points. Near the edges the fit misses a point that is left out of it by about 7 meV, on average.", "The bands have a gap of 2.22 eV, against a gap of 1.73 eV in r²SCAN with spin–orbit coupling.", "Within 0.3 eV of their bottom, the conduction bands have minima at M (3 valleys). Valleys with a barrier of under 15 meV between them count as one.", "The values without an axis are for grains of all orientations side by side. It can conduct under 5% as well along c as it does at best, so the coefficient there is of little use.", "The remaining notes are on the crystal's structure and ground state.", "The crystal lies 98 meV per atom above another structure of this formula, one from the Materials Project in space group P2_1/c.", "Another structure of this formula, a measured one (COD 1010272) in space group Ibam, whose strongest bonds, judged by their lengths, form chains, lies 91 meV per atom below the crystal."]}, "run_times": {"this_property": ["r²SCAN single point, 2 runs (3 atoms): 4 s (196 k-points) and 5 s (847 k-points) on 4 vCPUs (AMD EPYC).", "r²SCAN single point with band energies, 3 runs (3 atoms, 196 k-points): from 4 s (bands at 39 k-points) to 6 s (bands at 141 k-points) on 4 vCPUs (AMD EPYC), summing to 15 s.", "r²SCAN+SOC single point with band energies, 4 runs (3 atoms, 196 k-points): from 7 s (bands at 46 k-points) to 10 s (bands at 24 k-points) on 4 vCPUs (AMD EPYC), summing to 36 s.", "r²SCAN+SOC single point with band energies, 2 runs (3 atoms, 196 k-points): 6 s (bands at 290 k-points) and 6 s (bands at 253 k-points) on 16 vCPUs (AMD EPYC).", "Gaussian-process model of a hybrid's correction to the bands, 3 runs: 2 s each on 4 vCPUs (AMD EPYC), summing to 6 s.", "HSE06+SOC single point with band energies, 2 runs (3 atoms, 144 k-points, light settings): 19 s (bands at 28 k-points) and 19 s (bands at 20 k-points) on 16 vCPUs (AMD EPYC).", "BoltzTraP2, band interpolation and Boltzmann transport (3 atoms, 6 bands, 594 irreducible k-points): 15 s on 4 vCPUs (AMD EPYC).", "BoltzTraP2, band interpolation and search for valleys (3 atoms, 6 bands, 594 irreducible k-points): 11 s on 4 vCPUs (AMD EPYC).", "Together these used 19 vCPU-minutes."]}}